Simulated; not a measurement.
{"material": "amorphous La₀.₈Dy₀.₂O₁.₅ on 4H-SiC", "family": "amorphous insulators on GaN and silicon carbide", "design": {"channel": "4H-SiC", "host": "La", "guest": "Dy", "share": 0.2, "nitrogen": 0}, "what": "one cell of amorphous La₀.₈Dy₀.₂O₁.₅", "formula": "Dy7La29O54", "method": "Quenched from the melt with the learned potential PET-MAD, which also gave the vibrations, and relaxed with its cell in r²SCAN (our DFT code). The gap with vibrations is from one snapshot, so its difference from the gap at rest is noisy. A gap is at Γ. It passes over one filled level for every 20 anions, and up to as many empty ones that are spread over fewer than ten atoms. The optical permittivity is from r²SCAN in VASP.", "check_against_measurements": {"summary": "Barriers for holes were compared with 18 photoemission values from three groups, mostly of simple oxides on GaN. A change of insulator within one group's values was 0.63 eV off, against 1.03 eV for predicting no change, but among the metal oxides alone it was hardly better than predicting no change. Barriers for electrons failed the same check (1.6 eV off, no better than no change), and oxynitrides, the interface's own dipole and the other properties are unchecked.", "properties": {"barrier for holes": {"bar": "missed, with an error in a change of 0.63 eV, where 0.5 was allowed and predicting no change gives 1.03", "least_change_taken_as_resolved": "0.65 eV"}}, "failed": {"barrier for electrons": "an error in a change of 1.63 eV, against a bar of 0.50 and 1.60 for predicting no change"}}, "known_limit": "Against 12 measured cases on GaN and SiC, ten of this method's conduction edges were within about 0.8 eV, as often high as low. MgO's was about 3 eV too low, and that of an oxide of Al and Ti 1.5 eV too high. So a change in the barrier for electrons between insulators was no better than predicting none. Where our DFT code holds a lanthanide's 4f shell in the core, it uses pslibrary's PAW files with an added f projector. That projector was set by agreement with VASP, so a repeat in VASP isn't wholly independent.", "caveats": ["The learned potential treated Dy as Y. DFT has Dy with its 4f shell in the core, so the edges leave out any 4f levels.", "By our own rule, a cell is partly crystallised if its cations' strongest Bragg peak is over half a perfect crystal's. Glassy ones have 0.15 to 0.4 of it, and some lie between.", "The hybrid's gaps of these glasses can miss those of real films by about 2 eV either way. Silica's is 9.9 eV against a measured 8.9 (Afanas'ev and Stesmans, 2000), and MgO's barriers on GaN are 2.3 eV for holes and 0.1 for electrons, against a measured 1.2 and 2.8 (Supardan and colleagues, 2019)."], "quench_ps": 13.8, "partly_crystallised": true, "density_g_cm3": 6.667, "optical_permittivity_zz": 4.3, "gap_ev": {"r2scan": 3.544, "hse06": 4.515, "dielectric_dependent_pbe0": 5.102, "dielectric_dependent_pbe0_with_vibrations": 5.007}, "cations": {"Dy": {"anions_around": 5.571, "median_bond_angstrom": 2.263}, "La": {"anions_around": 6.621, "median_bond_angstrom": 2.472}}, "largest_force_left_ev_angstrom": 0.68, "structure_from_learned_potential": {"lattice_angstrom": [[11.552, 0.0, 0.0], [0.0, 11.552, 0.0], [0.0, 0.0, 11.552]], "sites_fractional": [["O", 0.3127, 0.2138, 0.4063], ["Dy", 0.6207, 0.1636, 0.6037], ["O", 0.9575, 0.1584, 0.6674], ["O", 0.016, 0.1845, 0.9308], ["La", 0.3512, 0.0171, 0.4383], ["La", 0.46, 0.8349, 0.1996], ["O", 0.5622, 0.663, 0.1419], ["O", 0.8155, 0.406, 0.9692], ["La", 0.8376, 0.3242, 0.7835], ["La", 0.9651, 0.568, 0.9153], ["La", 0.6612, 0.6544, 0.3468], ["La", 0.1707, 0.8495, 0.9716], ["O", 0.3108, 0.7423, 0.095], ["O", 0.8486, 0.6337, 0.4225], ["La", 0.7253, 0.8943, 0.5407], ["La", 0.6098, 0.9985, 0.8877], ["O", 0.3298, 0.5054, 0.9223], ["Dy", 0.0382, 0.1108, 0.1031], ["O", 0.3228, 0.9422, 0.6303], ["O", 0.3156, 0.4427, 0.2684], ["O", 0.6695, 0.0168, 0.0882], ["O", 0.2988, 0.7374, 0.8127], ["Dy", 0.969, 0.0575, 0.5041], ["O", 0.3933, 0.9924, 0.9563], ["O", 0.0429, 0.4189, 0.7654], ["La", 0.8566, 0.3055, 0.3562], ["Dy", 0.6825, 0.5236, 0.0606], ["O", 0.4574, 0.1773, 0.698], ["O", 0.1253, 0.9479, 0.454], ["La", 0.4345, 0.784, 0.6532], ["O", 0.5425, 0.8061, 0.825], ["La", 0.345, 0.1259, 0.1035], ["La", 0.7469, 0.2307, 0.0672], ["O", 0.0048, 0.4191, 0.2873], ["La", 0.1366, 0.8448, 0.2793], ["O", 0.9201, 0.9033, 0.6167], ["O", 0.7269, 0.487, 0.2484], ["La", 0.6167, 0.4867, 0.6049], ["O", 0.0899, 0.4504, 0.0077], ["O", 0.0511, 0.6676, 0.7351], ["O", 0.6488, 0.329, 0.7216], ["O", 0.6543, 0.8488, 0.3165], ["La", 0.9427, 0.5683, 0.5828], ["La", 0.6508, 0.0543, 0.3003], ["O", 0.0408, 0.2188, 0.4314], ["O", 0.43, 0.481, 0.6834], ["O", 0.7756, 0.877, 0.8932], ["O", 0.1784, 0.2327, 0.1487], ["O", 0.3487, 0.8088, 0.3595], ["La", 0.4402, 0.6799, 0.9467], ["O", 0.7592, 0.1526, 0.8813], ["La", 0.23, 0.5565, 0.7384], ["La", 0.8238, 0.8612, 0.0936], ["O", 0.1418, 0.6425, 0.2914], ["O", 0.8206, 0.6574, 0.0407], ["O", 0.5083, 0.5458, 0.4193], ["O", 0.2662, 0.6859, 0.5857], ["O", 0.0776, 0.6846, 0.0367], ["O", 0.8075, 0.5455, 0.7239], ["Dy", 0.148, 0.3096, 0.9016], ["La", 0.2223, 0.5493, 0.1089], ["O", 0.9816, 0.9489, 0.0111], ["O", 0.8864, 0.1616, 0.1993], ["La", 0.9205, 0.0204, 0.8179], ["La", 0.9429, 0.602, 0.2387], ["Dy", 0.0657, 0.3043, 0.6052], ["La", 0.1286, 0.8391, 0.6395], ["O", 0.5603, 0.3179, 0.492], ["La", 0.3044, 0.0783, 0.7865], ["O", 0.9466, 0.8091, 0.2467], ["O", 0.6802, 0.003, 0.6938], ["O", 0.5959, 0.5627, 0.8892], ["La", 0.3008, 0.5968, 0.4104], ["O", 0.1915, 0.4372, 0.5228], ["O", 0.8867, 0.3816, 0.5552], ["La", 0.3625, 0.315, 0.5725], ["O", 0.1266, 0.9571, 0.7988], ["O", 0.549, 0.0238, 0.4862], ["O", 0.3281, 0.2382, 0.9315], ["O", 0.6337, 0.7159, 0.6028], ["Dy", 0.1695, 0.3167, 0.3188], ["O", 0.666, 0.247, 0.2631], ["La", 0.5247, 0.3796, 0.2898], ["O", 0.2174, 0.2533, 0.7122], ["O", 0.7875, 0.0898, 0.4595], ["La", 0.7167, 0.7082, 0.8048], ["O", 0.5663, 0.3588, 0.0606], ["O", 0.4481, 0.0306, 0.253], ["La", 0.4809, 0.3678, 0.8723], ["O", 0.193, 0.9849, 0.1349]]}, "structure_after_r2scan": {"lattice_angstrom": [[11.262, -0.016, 0.362], [-0.016, 11.943, -0.325], [0.362, -0.325, 11.186]], "sites_fractional": [["O", 0.3521, 0.2538, 0.3318], ["Dy", 0.6415, 0.1222, 0.6337], ["O", 0.9984, 0.1678, 0.7012], ["O", 0.9683, 0.1985, 0.9942], ["La", 0.2969, 0.0632, 0.4506], ["La", 0.4714, 0.833, 0.2334], ["O", 0.5632, 0.6608, 0.1387], ["O", 0.8344, 0.4277, 0.9424], ["La", 0.8505, 0.324, 0.7539], ["La", 0.977, 0.5744, 0.8852], ["La", 0.6583, 0.623, 0.3449], ["La", 0.1738, 0.8712, 0.9936], ["O", 0.3098, 0.7676, 0.1084], ["O", 0.7875, 0.5151, 0.4529], ["La", 0.7727, 0.8708, 0.4828], ["La", 0.5905, 0.0216, 0.9385], ["O", 0.3342, 0.5186, 0.9287], ["Dy", 0.0055, 0.1152, 0.1594], ["O", 0.3228, 0.9505, 0.6194], ["O", 0.2973, 0.4629, 0.2389], ["O", 0.6411, 0.9363, 0.1412], ["O", 0.2709, 0.7406, 0.8422], ["Dy", 0.9802, 0.0657, 0.5371], ["O", 0.3675, 0.9978, 0.9691], ["O", 0.0898, 0.4024, 0.7955], ["La", 0.8149, 0.3134, 0.4059], ["Dy", 0.6835, 0.5484, 0.0116], ["O", 0.5076, 0.1479, 0.7882], ["O", 0.1109, 0.9383, 0.4687], ["La", 0.4853, 0.8263, 0.6045], ["O", 0.5496, 0.8351, 0.8234], ["La", 0.3288, 0.1256, 0.1317], ["La", 0.7597, 0.2736, 0.0559], ["O", 0.9858, 0.4065, 0.3229], ["La", 0.1324, 0.8265, 0.2926], ["O", 0.9235, 0.9097, 0.6488], ["O", 0.7411, 0.4891, 0.1906], ["La", 0.6469, 0.5195, 0.6407], ["O", 0.0634, 0.4782, 0.056], ["O", 0.0706, 0.6501, 0.7004], ["O", 0.684, 0.3128, 0.6206], ["O", 0.5792, 0.8196, 0.4117], ["La", 0.9776, 0.5387, 0.5396], ["La", 0.6163, 0.098, 0.2911], ["O", 0.1085, 0.1864, 0.4448], ["O", 0.4412, 0.4394, 0.6841], ["O", 0.7721, 0.9189, 0.9098], ["O", 0.1489, 0.2412, 0.1546], ["O", 0.3072, 0.7881, 0.3668], ["La", 0.4472, 0.7098, 0.9339], ["O", 0.7519, 0.1678, 0.8634], ["La", 0.2631, 0.5569, 0.7351], ["La", 0.8219, 0.8382, 0.0974], ["O", 0.0993, 0.6357, 0.3438], ["O", 0.8138, 0.6835, 0.9616], ["O", 0.496, 0.5081, 0.4033], ["O", 0.3351, 0.6816, 0.5992], ["O", 0.0556, 0.7149, 0.0776], ["O", 0.8414, 0.5343, 0.7163], ["Dy", 0.1132, 0.3171, 0.9741], ["La", 0.2275, 0.5838, 0.1028], ["O", 0.9718, 0.9633, 0.0486], ["O", 0.8269, 0.1764, 0.2245], ["La", 0.9295, 0.0368, 0.8519], ["La", 0.9396, 0.5597, 0.2225], ["Dy", 0.1271, 0.2963, 0.6223], ["La", 0.1471, 0.8325, 0.6533], ["O", 0.6155, 0.2943, 0.3445], ["La", 0.3106, 0.0831, 0.7872], ["O", 0.8351, 0.7494, 0.2971], ["O", 0.6546, 0.9429, 0.6396], ["O", 0.6028, 0.5952, 0.8413], ["La", 0.3022, 0.5975, 0.4154], ["O", 0.1936, 0.4442, 0.5174], ["O", 0.9479, 0.353, 0.5683], ["La", 0.4553, 0.3126, 0.5121], ["O", 0.1313, 0.9615, 0.8163], ["O", 0.5186, 0.1224, 0.4961], ["O", 0.2906, 0.2457, 0.9303], ["O", 0.678, 0.7066, 0.5862], ["Dy", 0.1692, 0.3346, 0.3271], ["O", 0.5574, 0.1743, 0.1091], ["La", 0.495, 0.3841, 0.2197], ["O", 0.2955, 0.2067, 0.6192], ["O", 0.7987, 0.0794, 0.478], ["La", 0.7446, 0.7705, 0.7787], ["O", 0.5777, 0.3919, 0.0176], ["O", 0.4183, 0.0202, 0.2771], ["La", 0.4568, 0.3482, 0.865], ["O", 0.1667, 0.9988, 0.1858]]}, "run_times": ["r²SCAN and HSE06 on the channel's crystal in our DFT code (8 atoms): 8 s on 16 vCPUs (Intel Xeon).", "melt, quench and vibrations of the glass with PET-MAD, 6 runs (90 atoms): 1,246 to 1,771 s each on 4 vCPUs (AMD EPYC).", "r²SCAN relaxation of the glass in our DFT code, 6 runs (90 atoms): 284 to 1,079 s each on 16 vCPUs (Intel Xeon).", "levels of the glass in our DFT code, once with HSE06 and twice with dielectric-dependent PBE0, 6 runs (90 atoms): 351 to 621 s each on 16 vCPUs (Intel Xeon).", "melt and quench of the insulator on the channel with PET-MAD, 10 runs (265 atoms): 593 to 5,757 s each on 16 vCPUs (AMD EPYC, Intel Xeon).", "r²SCAN relaxation of the stack in our DFT code, 10 runs (361 atoms): 213 to 1,081 s each on 16 vCPUs (Intel Xeon)."]}